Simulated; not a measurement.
{"formula": "Ca4GeP", "space_group": "P4/mmm", "property": "electric field gradients and quadrupole couplings", "method": {"name": "r²SCAN", "program": "dft", "known_error": "In our tests on 74 crystals, 83 quadrupole couplings of various elements lay typically 10% from the measured ones, and within 25% four times in five, though small ones can be far off."}, "notes": ["The gradients are for atoms at rest. Vzz is the tensor's principal value of largest size. A coupling is the size of eQVzz/h, for the isotope's tabulated quadrupole moment Q (Stone, IAEA, INDC(NDS)-0833, 2021)."], "caution": "Some of these results are doubtful; see the notes after them.", "values": {"sites": {"Ca": {"Vzz_1e21_V_per_m2": -1.01, "asymmetry": 0.73, "Vzz_axis": "at right angles to c", "isotope": "43Ca", "quadrupole_coupling_size_MHz": 0.998, "highest_NQR_line_MHz": 0.202}, "Ge": {"Vzz_1e21_V_per_m2": 0.99, "asymmetry": 0.0, "isotope": "73Ge", "quadrupole_coupling_size_MHz": 4.71, "highest_NQR_line_MHz": 0.785}, "P": {"Vzz_1e21_V_per_m2": -0.27, "asymmetry": 0.0}}}, "structure": {"cell": {"a": 4.947, "c": 6.976}, "sites": [["Ca", "4i", 0, 0.5, 0.2527], ["Ge", "1a", 0, 0, 0], ["P", "1d", 0.5, 0.5, 0.5]], "relaxed_in": "r²SCAN", "starting_structure": "a calculated one from the Alexandria database"}, "ground_state": {"method": "r²SCAN", "program": "dft", "energy_above_hull_meV_per_atom": 23, "magnetic_order": "none"}, "notes_on_the_results": {"notes": ["At Ge and P, a coarser mesh of k-points may change the gradient by up to a quarter, or by 0.04 × 10²¹ V/m² where it is small."]}, "run_times": {"this_property": ["r²SCAN single point with electric field gradients (6 atoms, 2,304 k-points): 9 s on 16 vCPUs (AMD EPYC).", "r²SCAN single point with electric field gradients (6 atoms, 1,134 k-points): 16 s on 4 vCPUs (AMD EPYC).", "Together these used 3.5 vCPU-minutes."]}}